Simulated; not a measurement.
{"formula": "NH4Y(C2O4)(SO4)·H2O", "space_group": "P2_1/c", "property": "refractive index and optical absorption", "method": {"name": "r²SCAN+rVV10 by independent particles, moved to HSE06's gap, without excitons, local fields, phonons or spin–orbit coupling", "program": "dft", "known_error": "In our tests on 54 crystals with direct gaps over 1.2 eV, it missed the refractive index measured below the gap by 3% on average, while Abbe numbers were about a quarter too high, and absorption near the edge was often only half the measured."}, "notes": ["The remaining notes are on the crystal's structure and ground state.", "The gap in r²SCAN+rVV10 is typically 20 to 30% too narrow, by our tests."], "values": {"refractive_index_at_long_wavelengths": 1.65, "electronic_permittivity": 2.71, "refractive_index_at_589_nm": 1.66, "refractive_index_at_589_nm_by_polarisation": {"along a": 1.65, "along b": 1.66, "perpendicular to the ab plane": 1.68}, "birefringence_at_long_wavelengths": 0.033, "birefringence_at_589_nm": 0.038, "abbe_number": 58, "onset_of_direct_absorption_at_1_per_μm_eV": 5.38, "onset_above_band_gap_eV": 0.16, "onset_of_direct_absorption_at_10_per_μm_eV": 6.51, "direct_absorption_at_589_nm_per_μm": 0, "efficiency_of_an_ideal_solar_cell_0.5_μm_thick_by_direct_absorption_percent": 0.0}, "structure": {"cell": {"a": 6.527, "b": 8.508, "c": 14.567, "beta": 113.03}, "sites": [["N", "4e", 0.0379, 0.156, 0.3061], ["H", "4e", 0.0403, 0.0309, 0.9253], ["H", "4e", 0.0349, 0.5932, 0.258], ["H", "4e", 0.0838, 0.6884, 0.1685], ["H", "4e", 0.1139, 0.2489, 0.7896], ["H", "4e", 0.1524, 0.086, 0.3586], ["H", "4e", 0.2771, 0.0277, 0.9242], ["Y", "4e", 0.3309, 0.244, 0.5875], ["C", "4e", 0.365, 0.531, 0.7334], ["C", "4e", 0.4138, 0.036, 0.7793], ["S", "4e", 0.2671, 0.6669, 0.0268], ["O", "4e", 0.0522, 0.7384, 0.963], ["O", "4e", 0.1844, 0.0832, 0.9528], ["O", "4e", 0.2155, 0.0523, 0.1711], ["O", "4e", 0.2558, 0.0051, 0.5062], ["O", "4e", 0.266, 0.1262, 0.7236], ["O", "4e", 0.3134, 0.6939, 0.1329], ["O", "4e", 0.3499, 0.6076, 0.8038], ["O", "4e", 0.3968, 0.5528, 0.3452], ["O", "4e", 0.4461, 0.7392, 1.0032]], "relaxed_in": "r²SCAN+rVV10", "starting_structure": "a calculated one from the Materials Project"}, "ground_state": {"method": "r²SCAN+rVV10", "program": "dft", "energy_above_hull_meV_per_atom": 12, "magnetic_order": "none"}, "notes_on_the_results": {"notes": ["Every transition is moved up by 1.31 eV, which makes the least direct gap 5.23 eV, as in HSE06. That is also its band gap.", "The transition across r²SCAN+rVV10's least direct gap, at Γ, is forbidden or nearly so: its Kane energy 2|p|²/m is under 0.01 eV. The first transition at that point whose mean Kane energy is 1 eV or more lies 1.38 eV higher.", "Some polarisation reaches 1 per μm at 5.37 eV, and at 5.60 eV all of them do, a spread of 0.23 eV. The first polarisation lies at 34° from c and the last at 19° from a, 82° apart.", "Up to 12 eV, the mean ε₂, smoothed by 0.1 eV, has 5 peaks, of which the lowest in energy and the most prominent are 0.47 at 5.8 eV, 1.5 at 6.9 eV, 1.1 at 7.4 eV and 3.2 at 9.5 eV.", "The onsets share the error of HSE06's gap. In our tests on crystals other than halides to which it gave 4 to 6 eV, HSE06 missed 14 measured band gaps by 0.4 eV on average, nearly always too narrow, and 28 edges of absorption by as much, either way."]}, "run_times": {"this_property": ["HSE06 single point with band energies (80 atoms, 8 k-points, bands at 5 k-points): 35 s on 32 vCPUs (AMD EPYC).", "r²SCAN+rVV10 single point with independent-particle optics (80 atoms, 30 k-points, 385 bands, k·p interpolation between the k-points): 76 s on 16 vCPUs (AMD EPYC).", "r²SCAN+rVV10 single point with independent-particle optics (80 atoms, 30 k-points, 1 k-point for the optics, 138 empty bands): 51 s on 16 vCPUs (AMD EPYC).", "Together these used 53 vCPU-minutes."]}}